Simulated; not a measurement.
{"material": "amorphous Ge₉In₇Te₇₂S₁₂", "nominal_atomic_percent": {"Ge": 9.0, "In": 7.0, "S": 12.0, "Te": 72.0}, "how_its_cells_were_made": "A learned potential (a NEP) cooled 6 melts of about 100 atoms (starting temperature 1200 K) at 0.7 K/ps, under 0.3 GPa, and another, PET-MAD, annealed them. VASP, in r²SCAN+rVV10 without spin, then relaxed each glass's atoms and volume at 0 K. The melts were cooled under a load, which was chosen to bring six trial glasses near their measured densities. So fast a quench leaves more disorder than a real glass has, and the composition may really crystallise or unmix.", "cell": "Number 2 of 6. One cell's values scatter about the glass's.", "atoms_in_the_cell": {"Ge": 9, "In": 8, "S": 12, "Te": 73}, "structure": {"method": "A learned potential's quench, last relaxed in r²SCAN+rVV10 by our DFT code.", "cubic_cell_side_angstrom": 15.223, "positions_angstrom": {"Ge": [[11.11, 10.6, 8.73], [0.64, 11.76, 7.27], [11.07, 1.1, 1.46], [14.08, 9.26, 3.07], [4.87, 11.07, 3.38], [13.19, 14.14, 1.58], [12.24, 4.69, 3.52], [6.48, 8.57, 8.18], [10.75, 7.96, 10.97]], "In": [[5.19, 7.77, 4.93], [14.45, 9.54, 10.33], [0.03, 1.66, 3.6], [0.88, 12.19, 3.96], [0.67, 6.04, 4.27], [3.83, 5.82, 8.54], [13.36, 13.73, 9.29], [3.21, 14.05, 0.05]], "S": [[0.37, 10.61, 2.13], [13.15, 0.94, 0.59], [12.7, 11.34, 10.18], [14.97, 14.37, 2.93], [9.55, 9.53, 9.95], [3.64, 9.28, 3.71], [14.95, 8.23, 4.83], [11.11, 14.26, 2.42], [4.39, 8.02, 7.38], [0.58, 13.49, 8.69], [14.2, 11.86, 5.79], [2.39, 11.97, 5.93]], "Te": [[5.03, 6.26, 1.17], [8.09, 3.47, 14.55], [8.73, 0.01, 5.47], [10.93, 2.47, 3.7], [2.87, 15.2, 6.36], [8.57, 11.84, 3.35], [0.53, 2.52, 9.54], [5.76, 2.53, 10.65], [10.48, 10.5, 1.65], [7.52, 8.52, 13.57], [7.6, 9.78, 6.07], [1.06, 9.45, 8.3], [2.2, 11.8, 14.04], [6.87, 10.21, 1.93], [7.2, 0.26, 3.12], [11.66, 1.62, 11.81], [9.91, 11.03, 13.52], [13.36, 7.68, 1.12], [7.85, 4.58, 2.0], [9.89, 12.66, 7.82], [12.09, 8.86, 7.06], [11.78, 13.12, 13.36], [12.45, 5.25, 6.1], [5.27, 10.27, 13.76], [5.49, 13.57, 8.71], [5.86, 6.29, 13.76], [1.33, 5.17, 14.71], [9.48, 5.7, 11.34], [3.4, 5.53, 4.14], [11.99, 10.55, 4.0], [11.63, 8.88, 13.26], [1.7, 6.03, 10.49], [11.09, 6.72, 2.29], [9.04, 2.94, 8.56], [7.21, 5.79, 4.83], [12.73, 3.44, 10.07], [8.62, 2.22, 11.23], [6.8, 12.45, 14.55], [15.12, 4.59, 6.6], [14.58, 4.23, 2.38], [5.98, 9.74, 10.46], [6.06, 2.71, 3.1], [6.05, 12.13, 5.47], [5.39, 0.46, 14.65], [13.46, 5.35, 12.12], [12.75, 14.23, 6.38], [3.75, 2.69, 15.21], [7.16, 1.26, 7.37], [5.91, 5.48, 10.4], [11.83, 1.68, 7.22], [9.32, 0.96, 14.75], [7.88, 6.32, 8.41], [2.48, 7.36, 0.69], [9.42, 7.21, 5.82], [14.49, 1.27, 6.34], [3.51, 13.22, 2.78], [1.48, 1.12, 0.32], [7.58, 13.53, 12.12], [1.41, 12.7, 11.51], [4.03, 11.31, 9.25], [11.1, 5.02, 13.54], [14.54, 14.53, 12.09], [3.15, 1.69, 8.62], [12.78, 7.32, 9.37], [0.89, 1.7, 12.14], [3.39, 3.93, 6.56], [10.7, 14.55, 9.93], [2.51, 8.34, 11.84], [15.21, 8.8, 12.89], [13.6, 12.15, 15.21], [3.03, 4.21, 12.69], [2.81, 1.55, 4.13], [5.23, 14.75, 11.25]]}}, "density": {"method": "The volume that VASP's r²SCAN+rVV10 gave after the learned potential's quench.", "known_error": "It was about 4% under the measured density in 32 chalcogenide glasses and films.", "g_per_cm3": 5.31}, "thermal_conductivity": {"method": "Calculated by the harmonic theory of Allen and Feldman, in r²SCAN+rVV10 without spin, by our plane-wave PAW DFT code. That relaxed the cell's atoms again at its volume, to 0.003 eV/Å, and found its force constants by perturbation theory, at 300 eV and Γ. They were interpolated to 4×4×4 wavevectors, with the long-ranged forces of the Born charges. A mode's diffusivity sums its couplings to the others by the heat flux, and we gave that sum's delta function a Gaussian's standard deviation of 0.28 meV, which is four spacings of the lower half of the modes. The modes have Bose–Einstein statistics, and the structure is frozen at every temperature. Anharmonicity, the long free paths of sound waves, any electrons' heat and a film's interfaces are left out.", "known_error": "It usually reads low, and it failed its check on changes. For about 35 chalcogenide glasses and films at room temperature, it gave a median of about 0.75 of the measured value, and 0.6 to 1.15 for eight in ten. Most bulk selenides read about 0.7, as did Ge₂Sb₂Te₅, the best-measured film, while one laboratory's films and two Te-rich glasses mostly read high. It followed the changes among bulk Ge–Ga–Se glasses, but among like tellurides it did worse than assuming none. Other temperatures are unchecked, and many such glasses soften or crystallise below 600 K.", "at_300_k_w_per_m_k": 0.129, "along_x_y_and_z_at_300_k_w_per_m_k": [0.116, 0.139, 0.132], "by_temperature_w_per_m_k": {"100 K": 0.122, "150 K": 0.126, "200 K": 0.128, "250 K": 0.129, "300 K": 0.129, "400 K": 0.129, "500 K": 0.13, "600 K": 0.13}}, "dielectric_response": {"method": "Perturbation theory in r²SCAN+rVV10 by our DFT code, on one shifted k-point, with the ions' part from the harmonic modes at Γ. One soft mode can dominate that part in a cell.", "known_error": "These weren't checked against measurements, and defect levels in a quenched cell's gap can inflate them. In 99 chalcogenide cells the electronic constant was a median 6% above that of a method in VASP, and the static one 9%. In this cell, the program warned that the k-points may be too few for this response.", "electronic_dielectric_constant": 14.3, "static_dielectric_constant": 29.9, "mean_born_charges_e": {"Ge": 2.59, "In": 3.19, "S": -2.37, "Te": -0.28}}, "run_times": ["r²SCAN+rVV10 relaxation, perturbation theory with a field and Allen–Feldman sums in our DFT code (102 atoms): 3,540 s on 16 vCPUs (AMD EPYC)."]}